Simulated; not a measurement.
{"formula": "Ca2Ni4AlGe3", "space_group": "P-4m2", "property": "Bader charges", "method": {"name": "r²SCAN, with Bader's analysis of the density", "program": "our DFT code", "known_error": "In our tests on over 100 crystals, our DFT code's and VASP's mean charges of an element differed by 0.01 e in the median, and by about 0.3 e at most, in perchlorates, where our DFT code's match a calculation with all the electrons."}, "notes": ["Sites are numbered by element in the order of the structure's list, and are given only where an element's atoms differ by 0.05 e or more.", "A Bader charge is not an oxidation state: in a salt it's usually smaller, and in an alloy it also counts how the atoms share the space.", "Our own script averages the atoms' charges, and gives any maximum of the density on a bond between two like atoms of a non-metal or metalloid to those atoms.", "Electrons between the atoms, as in an electride, count as an atom's unless the density has a maximum there."], "structure": {"cell": {"a": 4.029, "c": 9.921}, "sites": [["Ca", "2g", 0, 0.5, 0.2463], ["Ni", "1a", 0, 0, 0], ["Ni", "1b", 0.5, 0.5, 0], ["Ni", "2g", 0, 0.5, 0.6345], ["Al", "1c", 0.5, 0.5, 0.5], ["Ge", "1d", 0, 0, 0.5], ["Ge", "2g", 0, 0.5, 0.8743]], "relaxed_in": "r²SCAN", "starting_structure": "a calculated one from the Alexandria database"}, "values": {"mean_charges_e": {"Ca": 1.39, "Ni": -0.75, "Al": 1.53, "Ge": -0.43}, "charges_of_unlike_sites_e": {"Ni1": -0.29, "Ni2": -0.29, "Ni3": -1.21, "Ge1": -0.5, "Ge2": -0.4}, "mean_basin_volumes_Å3": {"Ca": 12.9, "Ni": 17.0, "Al": 9.1, "Ge": 19.3}}, "ground_state": {"method": "r²SCAN", "program": "our DFT code", "energy_above_hull_meV_per_atom": 50, "magnetic_order": "none"}, "run_times": {"this_property": ["Our DFT code, r²SCAN single point with Bader charges (10 atoms, 576 k-points): 51 s on 4 vCPUs (AMD EPYC)."]}}